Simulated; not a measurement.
{"formula": "MgHgO2", "space_group": "C2/c", "property": "Seebeck coefficient against doping and temperature", "of": {"carriers": "holes"}, "method": {"name": "Boltzmann equation at a constant relaxation time, on r²SCAN's bands with spin–orbit coupling", "program": "The DFT code and BoltzTraP2 26.3.1", "known_error": "In our only tests with gaps over 1 eV in r²SCAN, on three oxides and TiCoSb, whose gaps reach 2.2 eV, it fell short of all 14 measured coefficients, typically by a third."}, "notes": ["BoltzTraP2 interpolated the bands from 431 k-points that symmetry leaves distinct, and misses further points near the edges by about 1 meV.", "Each mass is that of one parabolic band with as many holes and the same conductivity or Seebeck coefficient.", "The values without an axis are for grains of all orientations side by side. In so low a symmetry the axes are the conductivity's principal ones, which are found anew at each doping and temperature.", "While one sign of carrier conducts, the coefficient depends on how the relaxation time changes with energy, and not on its length. The second set of values has scattering in proportion to the density of states, which in doped crystals missed measurements by more, nearly always falling short, and sometimes had the wrong sign.", "Doping only moves the Fermi level in the static crystal's bands, which is crude at 10²¹ per cm³. Phonon drag and polarons are left out, and whether the crystal can be so doped or so heated isn't calculated.", "The remaining notes are on the crystal's structure and ground state.", "The gap in r²SCAN is typically 20 to 30% too narrow, by our tests."], "caution": "Some of these results are doubtful; see the notes after them.", "values": {"net_doping_per_cm3": [1e+18, 1e+19, 1e+20, 1e+21], "seebeck_coefficient_microvolt_per_K": {"300 K": [627, 429, 235, 82], "600 K": [720, 522, 326, 148], "900 K": [776, 578, 381, 193]}, "seebeck_coefficient_with_scattering_by_density_of_states_microvolt_per_K": {"300 K": [576, 378, 189, 33], "600 K": [659, 461, 265, 85], "900 K": [711, 513, 315, 127]}, "seebeck_coefficient_by_axis_microvolt_per_K": {"best conducting": {"300 K": [622, 424, 229, 75], "600 K": [710, 512, 316, 138], "900 K": [763, 565, 368, 180]}, "second": {"300 K": [636, 438, 243, 82], "600 K": [725, 527, 330, 152], "900 K": [782, 583, 386, 198]}, "third": {"300 K": [631, 434, 243, 100], "600 K": [740, 542, 346, 169], "900 K": [798, 600, 402, 214]}}, "conductivity_over_relaxation_time_1e18_per_ohm_m_s": {"300 K": [0.029, 0.29, 2.8, 23], "600 K": [0.023, 0.23, 2.3, 20], "900 K": [0.019, 0.19, 1.9, 17]}, "conductivity_over_relaxation_time_by_axis_1e18_per_ohm_m_s": {"best conducting": {"300 K": [0.049, 0.49, 4.7, 36], "600 K": [0.037, 0.37, 3.7, 30], "900 K": [0.029, 0.28, 2.8, 24]}, "second": {"300 K": [0.022, 0.22, 2.2, 19], "600 K": [0.019, 0.19, 1.9, 16], "900 K": [0.015, 0.15, 1.5, 14]}, "third": {"300 K": [0.016, 0.16, 1.5, 14], "600 K": [0.014, 0.14, 1.4, 13], "900 K": [0.013, 0.12, 1.2, 12]}}, "fermi_level_below_the_valence_band_top_eV": {"300 K": [-0.13, -0.07, 0.0, 0.11], "600 K": [-0.31, -0.19, -0.07, 0.08], "900 K": [-0.52, -0.35, -0.17, 0.03]}, "conductivity_mass_in_electron_masses": {"300 K": [0.97, 0.98, 1.0, 1.2], "600 K": [1.2, 1.2, 1.2, 1.4], "900 K": [1.5, 1.5, 1.5, 1.7]}, "seebeck_mass_in_electron_masses": {"300 K": [2.8, 2.8, 2.8, 2.8], "600 K": [2.9, 2.9, 2.9, 3.0], "900 K": [3.0, 3.0, 3.0, 3.0]}, "highest_power_factor_over_relaxation_time_1e10_W_per_m_K2_s": {"300 K": 18, "600 K": 44, "900 K": 62}, "doping_at_that_power_factor_per_cm3": {"300 K": 3e+20, "600 K": 1e+21, "900 K": 1e+21}, "seebeck_coefficient_at_that_power_factor_microvolt_per_K": {"300 K": 155, "600 K": 151, "900 K": 193}, "gap_of_these_bands_eV": 2.43}, "structure": {"cell": {"a": 12.471, "b": 3.141, "c": 5.713, "beta": 111.36}, "sites": [["Mg", "4c", 0.25, 0.25, 0], ["Hg", "4a", 0, 0, 0], ["O", "8f", 0.1598, 0.2361, 0.5985]], "relaxed_in": "r²SCAN", "starting_structure": "a calculated one from the Alexandria database"}, "ground_state": {"method": "r²SCAN", "program": "dft", "energy_above_hull_meV_per_atom": 48, "magnetic_order": "none"}, "notes_on_the_results": {"notes": ["The bands have a gap of 2.43 eV, against a gap of 2.42 eV without spin–orbit coupling.", "Within 0.3 eV of their top, the valence bands have maxima at the zone-boundary point k = (0.5, 0.5, 0) (2 valleys), at the zone-boundary point k = (1, 0, 0) (one valley, 0.02 eV lower) and at the zone-boundary point k = (1, 0, 0) (one valley, 0.13 eV lower). Here k is in the reciprocal axes of the conventional cell. Valleys with a barrier of under 15 meV between them count as one.", "The highest power factor is sought among the dopings of 10¹⁷ to 10²¹ per cm³ that give the coefficient the carriers' own sign, and leave the Fermi level within 0.5 eV of the gap. At 900 K it is still rising at one of those limits.", "The remaining notes are on the crystal's structure and ground state.", "The crystal lies 48 meV per atom above another structure of this formula, one built by analogy with a form of CaHgO₂, in space group R-3m."]}, "run_times": {"this_property": ["r²SCAN+SOC single point with band energies, 3 runs (8 atoms, 80 k-points): from 11 s (bands at 121 k-points) to 18 s (bands at 238 k-points) on 16 vCPUs (AMD EPYC), summing to 43 s.", "BoltzTraP2, band interpolation and Boltzmann transport (8 atoms, 8 bands, 431 irreducible k-points): 11 s on 4 vCPUs (AMD EPYC).", "BoltzTraP2, band interpolation and search for valleys (8 atoms, 8 bands, 431 irreducible k-points): 7 s on 4 vCPUs (AMD EPYC).", "Together these used 13 vCPU-minutes."]}}